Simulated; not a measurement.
{"formula": "Ca2AuGe3", "space_group": "Fmmm", "property": "orbital make-up of the electronic states", "method": {"name": "r²SCAN, with Löwdin's projections of the states", "program": "our DFT code", "known_error": "In our tests on 61 crystals, our DFT code and VASP agreed within 0.05 eV on a centre and 1 point on a share nine times in ten, but another choice of orbitals often changes a share by 10 to 60% of itself, and typically moves a centre by 0.1 eV, or by 0.3 for an early metal's d and 0.7 for a metal's p."}, "notes": ["Our DFT code projects the states on free atoms' orbitals, made orthogonal by Löwdin's method, and our own script averages over energy, so counts and shares are approximate.", "A shell's centre is the mean energy of the middle 80% of its filled states, over all its element's atoms, and its marks are the means around their 10% and 90% points. Its count includes its share of the bonds, so a formally empty shell has one too.", "Energies are from the Fermi level, and states are counted down to −12 eV, or −17 for Ge 4s and Ge 4p. A shell may have gaps between its marks, so its centre is a mean and needn't be a level. Weight in a distant band can pull a mark far out, and the centre too.", "Densities of states are of both spins, and are converged to about 5%, except beside narrow peaks and in dips. Those at the Fermi level are averaged over about 0.1 eV, so beside a steep edge they take in its tail.", "The rest of the states lies in shells that aren't named, such as most elements' outer s, or in no orbital, as between the atoms. Most metals' empty p shells aren't projected on, so their neighbours' counts and shares take in part of that weight.", "The empty d shell of Ca is projected on for the shares, and not for the counts.", "The d shell of Ca is wide enough to take in part of the neighbours' states, so its weight at the Fermi level can be too high.", "These states are calculated without spin–orbit coupling, which would split Au 5d."], "structure": {"cell": {"a": 8.482, "b": 8.706, "c": 14.692}, "sites": [["Ca", "8f", 0.25, 0.25, 0.25], ["Ca", "8h", 0, 0.2491, 0], ["Au", "8i", 0, 0, 0.3334], ["Ge", "8i", 0, 0, 0.1649], ["Ge", "16n", 0.2479, 0, 0.0823]], "relaxed_in": "r²SCAN", "starting_structure": "a calculated one from the Alexandria database"}, "values": {"filled_shells": {"Au 5d": {"electrons_per_atom": 9.7, "centre_eV": -5.53, "lower_mark_eV": -6.7, "upper_mark_eV": -4.2}, "Ge 4s": {"electrons_per_atom": 1.4, "centre_eV": -9.3, "lower_mark_eV": -11.7, "upper_mark_eV": -3.7}, "Ge 4p": {"electrons_per_atom": 3.4, "centre_eV": -3.31, "lower_mark_eV": -7.7, "upper_mark_eV": -0.9}}, "states_at_the_fermi_level_per_eV_per_atom": 0.13, "mean_states_per_eV_per_atom_in_ranges_from_the_fermi_level": {"−1.5 to 0 eV": 0.31, "−0.3 to 0 eV": 0.2, "0 to 0.3 eV": 0.16, "0 to 1.5 eV": 0.36}, "shares_at_the_fermi_level_percent": {"Ge 4p": 46, "Ca 3d": 39, "Au 5d": 3, "Ge 4s": 1, "the rest": 12}, "states_at_the_fermi_level_per_eV_per_atom_of_its_element": {"Ca 3d": 0.16, "Au 5d": 0.025, "Ge 4s": 0.002, "Ge 4p": 0.12}}, "ground_state": {"method": "r²SCAN", "program": "our DFT code", "energy_above_hull_meV_per_atom": 4, "magnetic_order": "none"}, "notes_on_the_results": {"notes": ["Within 1.5 eV of the Fermi level the density of states, per eV and atom and averaged over about 0.1 eV, is highest (0.60) at +1.45 eV. Within 1.5 eV of the Fermi level it is lowest (0.13) at +0.05 eV."]}, "run_times": {"this_property": ["Our DFT code, r²SCAN single point with density of states, 2 runs (12 atoms, 7×7×7 k-mesh, 12×12×12 k-mesh for the density of states): 50 to 63 s each on 16 vCPUs (Intel Xeon).", "Of these, the runs added for the analysis of the shells (methods run: r²SCAN) used 13 vCPU-minutes.", "Of these, the runs added for the analysis of the Fermi level (methods run: r²SCAN) used 17 vCPU-minutes.", "A calculation may also rest on runs that weren't added for it."]}}